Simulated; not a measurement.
{"series": "dissociative adsorption, as the site changes (reaction: NH₃(g) → NH₂* + H*; crystal: 4H-SiC; face: (000-1) with bilayer steps; cover of the other sites: H)", "what_changes": "the site", "about": "These values are gathered from the members' own records, and the series may have further members that aren't given here. A pair of members is compared in the methods that have both. The methods disagree on it if two put it in opposite orders, each by more than any stated margin, and it's otherwise too close to tell if one is within that margin. Signs are counted likewise. A percentage is null where the mean size is within the margin. Agreement between methods doesn't show that they're right.", "quantities": [{"quantity": "the barrier from the lowest earlier minimum on the surface to the saddle, in eV", "methods_and_checks": ["Plane-wave PAW DFT on slabs in the DFT code, with no zero-point terms. A learned potential proposed the structures, r²SCAN+rVV10 converged them, and any other method is a single point on those. This sort of step missed our check against measurements. Against 3 measured activation energies of hydrides' and HCl's sticking on Si(001) and Ge(001), with zero-point terms added and the lowest of our mechanisms for each, r²SCAN+rVV10 was off by 0.33 eV on average (98% of their mean size), and too low in each. On the same structures the error was 0.26 eV (77%) in HSE06-D3(BJ), 0.21 eV (62%) in rev-vdW-DF2, 0.19 eV (57%) in RPBE. An apparent activation energy of sticking is only a rough measure of the saddle's energy from the gas. RPBE has no dispersion term, so can put a state that dispersion binds, as it does a large adsorbed molecule, far too high. The methods' agreement is therefore also counted without it."], "members": [{"member": "at an atom of a step's edge and a top atom bonded to it (bare Si and bare C)", "r²SCAN+rVV10": 0.55, "HSE06-D3(BJ)": 0.57, "rev-vdW-DF2": 0.51, "RPBE": 0.49, "ωB97M-V": 0.66}, {"member": "at an atom of a step's edge and the lower terrace's nearest (bare Si and bare C)", "note": "A path with no barrier was found."}, {"member": "at two neighbouring atoms of a step's edge (bare Si and bare Si)", "note": "Its own record lists a doubt.", "r²SCAN+rVV10": 0.01, "HSE06-D3(BJ)": 0.04, "rev-vdW-DF2": 0.02, "RPBE": 0.03, "ωB97M-V": 0.08}], "agreement": {"margin": 0.03, "all methods but RPBE": {"on_each_member's_sign": {"agree": 1, "disagree": 0, "too_close_to_tell": 1}, "on_each_pair's_order": {"agree": 1, "disagree": 0}}, "all methods": {"on_each_member's_sign": {"agree": 1, "disagree": 0, "too_close_to_tell": 1}, "on_each_pair's_order": {"agree": 1, "disagree": 0}}, "HSE06-D3(BJ) against r²SCAN+rVV10": {"on_each_member's_sign": {"agree": 1, "disagree": 0, "too_close_to_tell": 1}, "on_each_pair's_order": {"agree": 1, "disagree": 0}, "mean_difference": 0.025, "mean_absolute_difference_as_percent_of_the_mean_size": 8.9, "mean_absolute_difference_in_changes_between_members_as_percent_of_their_mean_size": 1.9}, "rev-vdW-DF2 against r²SCAN+rVV10": {"on_each_member's_sign": {"agree": 1, "disagree": 0, "too_close_to_tell": 1}, "on_each_pair's_order": {"agree": 1, "disagree": 0}, "mean_difference": -0.015, "mean_absolute_difference_as_percent_of_the_mean_size": 8.9, "mean_absolute_difference_in_changes_between_members_as_percent_of_their_mean_size": 9.3}, "ωB97M-V against r²SCAN+rVV10": {"on_each_member's_sign": {"agree": 1, "disagree": 0, "too_close_to_tell": 1}, "on_each_pair's_order": {"agree": 1, "disagree": 0}, "mean_difference": 0.09, "mean_absolute_difference_as_percent_of_the_mean_size": 32.1, "mean_absolute_difference_in_changes_between_members_as_percent_of_their_mean_size": 7.4}, "RPBE against r²SCAN+rVV10": {"on_each_member's_sign": {"agree": 1, "disagree": 0, "too_close_to_tell": 1}, "on_each_pair's_order": {"agree": 1, "disagree": 0}, "mean_difference": -0.02, "mean_absolute_difference_as_percent_of_the_mean_size": 14.3, "mean_absolute_difference_in_changes_between_members_as_percent_of_their_mean_size": 14.8}}}, {"quantity": "the largest rise on the whole way from the reactants to the products, any desorption included, in eV", "methods_and_checks": ["Plane-wave PAW DFT on slabs in the DFT code, with no zero-point terms. A learned potential proposed the structures, r²SCAN+rVV10 converged them, and any other method is a single point on those. This sort of step missed our check against measurements. Against 3 measured activation energies of hydrides' and HCl's sticking on Si(001) and Ge(001), with zero-point terms added and the lowest of our mechanisms for each, r²SCAN+rVV10 was off by 0.33 eV on average (98% of their mean size), and too low in each. On the same structures the error was 0.26 eV (77%) in HSE06-D3(BJ), 0.21 eV (62%) in rev-vdW-DF2, 0.19 eV (57%) in RPBE. An apparent activation energy of sticking is only a rough measure of the saddle's energy from the gas. RPBE has no dispersion term, so can put a state that dispersion binds, as it does a large adsorbed molecule, far too high. The methods' agreement is therefore also counted without it."], "members": [{"member": "at an atom of a step's edge and a top atom bonded to it (bare Si and bare C)", "r²SCAN+rVV10": 0.55, "HSE06-D3(BJ)": 0.57, "rev-vdW-DF2": 0.51, "RPBE": 0.49, "ωB97M-V": 0.66}, {"member": "at an atom of a step's edge and the lower terrace's nearest (bare Si and bare C)", "note": "No saddle was found.", "r²SCAN+rVV10": 0.0}, {"member": "at two neighbouring atoms of a step's edge (bare Si and bare Si)", "note": "Its own record lists a doubt.", "r²SCAN+rVV10": 0.01, "HSE06-D3(BJ)": 0.04, "rev-vdW-DF2": 0.02, "RPBE": 0.03, "ωB97M-V": 0.08}], "agreement": {"margin": 0.03, "all methods but RPBE": {"on_each_member's_sign": {"agree": 1, "disagree": 0, "too_close_to_tell": 1}, "on_each_pair's_order": {"agree": 1, "disagree": 0}}, "all methods": {"on_each_member's_sign": {"agree": 1, "disagree": 0, "too_close_to_tell": 1}, "on_each_pair's_order": {"agree": 1, "disagree": 0}}, "HSE06-D3(BJ) against r²SCAN+rVV10": {"on_each_member's_sign": {"agree": 1, "disagree": 0, "too_close_to_tell": 1}, "on_each_pair's_order": {"agree": 1, "disagree": 0}, "mean_difference": 0.025, "mean_absolute_difference_as_percent_of_the_mean_size": 8.9, "mean_absolute_difference_in_changes_between_members_as_percent_of_their_mean_size": 1.9}, "rev-vdW-DF2 against r²SCAN+rVV10": {"on_each_member's_sign": {"agree": 1, "disagree": 0, "too_close_to_tell": 1}, "on_each_pair's_order": {"agree": 1, "disagree": 0}, "mean_difference": -0.015, "mean_absolute_difference_as_percent_of_the_mean_size": 8.9, "mean_absolute_difference_in_changes_between_members_as_percent_of_their_mean_size": 9.3}, "ωB97M-V against r²SCAN+rVV10": {"on_each_member's_sign": {"agree": 1, "disagree": 0, "too_close_to_tell": 1}, "on_each_pair's_order": {"agree": 1, "disagree": 0}, "mean_difference": 0.09, "mean_absolute_difference_as_percent_of_the_mean_size": 32.1, "mean_absolute_difference_in_changes_between_members_as_percent_of_their_mean_size": 7.4}, "RPBE against r²SCAN+rVV10": {"on_each_member's_sign": {"agree": 1, "disagree": 0, "too_close_to_tell": 1}, "on_each_pair's_order": {"agree": 1, "disagree": 0}, "mean_difference": -0.02, "mean_absolute_difference_as_percent_of_the_mean_size": 14.3, "mean_absolute_difference_in_changes_between_members_as_percent_of_their_mean_size": 14.8}}}, {"quantity": "the saddle's energy from the gas, in eV", "methods_and_checks": ["Plane-wave PAW DFT on slabs in the DFT code, with no zero-point terms. A learned potential proposed the structures, r²SCAN+rVV10 converged them, and any other method is a single point on those. This sort of step missed our check against measurements. Against 3 measured activation energies of hydrides' and HCl's sticking on Si(001) and Ge(001), with zero-point terms added and the lowest of our mechanisms for each, r²SCAN+rVV10 was off by 0.33 eV on average (98% of their mean size), and too low in each. On the same structures the error was 0.26 eV (77%) in HSE06-D3(BJ), 0.21 eV (62%) in rev-vdW-DF2, 0.19 eV (57%) in RPBE. An apparent activation energy of sticking is only a rough measure of the saddle's energy from the gas. RPBE has no dispersion term, so can put a state that dispersion binds, as it does a large adsorbed molecule, far too high. The methods' agreement is therefore also counted without it."], "members": [{"member": "at an atom of a step's edge and a top atom bonded to it (bare Si and bare C)", "r²SCAN+rVV10": -0.9, "HSE06-D3(BJ)": -0.93, "rev-vdW-DF2": -0.78, "RPBE": -0.23, "ωB97M-V": -0.83}, {"member": "at an atom of a step's edge and the lower terrace's nearest (bare Si and bare C)", "note": "A path with no barrier was found."}, {"member": "at two neighbouring atoms of a step's edge (bare Si and bare Si)", "note": "Its own record lists a doubt. The program warned of one of its states in RPBE.", "r²SCAN+rVV10": -1.15, "HSE06-D3(BJ)": -1.28, "rev-vdW-DF2": -1.25, "RPBE": -0.59, "ωB97M-V": -1.47}], "agreement": {"margin": 0.03, "all methods but RPBE": {"on_each_member's_sign": {"agree": 2, "disagree": 0}, "on_each_pair's_order": {"agree": 1, "disagree": 0}}, "all methods": {"on_each_member's_sign": {"agree": 2, "disagree": 0}, "on_each_pair's_order": {"agree": 1, "disagree": 0}}, "HSE06-D3(BJ) against r²SCAN+rVV10": {"on_each_member's_sign": {"agree": 2, "disagree": 0}, "on_each_pair's_order": {"agree": 1, "disagree": 0}, "mean_difference": -0.08, "mean_absolute_difference_as_percent_of_the_mean_size": 7.8, "mean_absolute_difference_in_changes_between_members_as_percent_of_their_mean_size": 40.0}, "rev-vdW-DF2 against r²SCAN+rVV10": {"on_each_member's_sign": {"agree": 2, "disagree": 0}, "on_each_pair's_order": {"agree": 1, "disagree": 0}, "mean_difference": 0.01, "mean_absolute_difference_as_percent_of_the_mean_size": 10.7, "mean_absolute_difference_in_changes_between_members_as_percent_of_their_mean_size": 88.0}, "ωB97M-V against r²SCAN+rVV10": {"on_each_member's_sign": {"agree": 2, "disagree": 0}, "on_each_pair's_order": {"agree": 1, "disagree": 0}, "mean_difference": -0.125, "mean_absolute_difference_as_percent_of_the_mean_size": 19.0, "mean_absolute_difference_in_changes_between_members_as_percent_of_their_mean_size": 156.0}, "RPBE against r²SCAN+rVV10": {"on_each_member's_sign": {"agree": 2, "disagree": 0}, "on_each_pair's_order": {"agree": 1, "disagree": 0}, "mean_difference": 0.615, "mean_absolute_difference_as_percent_of_the_mean_size": 60.0, "mean_absolute_difference_in_changes_between_members_as_percent_of_their_mean_size": 44.0}}}, {"quantity": "the adsorption energy, in eV", "methods_and_checks": ["Plane-wave PAW DFT on slabs in the DFT code, with no zero-point terms. A learned potential proposed the structures, r²SCAN+rVV10 converged them, and any other method is a single point on those. This sort of step missed our check against measurements. Against 3 measured activation energies of hydrides' and HCl's sticking on Si(001) and Ge(001), with zero-point terms added and the lowest of our mechanisms for each, r²SCAN+rVV10 was off by 0.33 eV on average (98% of their mean size), and too low in each. On the same structures the error was 0.26 eV (77%) in HSE06-D3(BJ), 0.21 eV (62%) in rev-vdW-DF2, 0.19 eV (57%) in RPBE. An apparent activation energy of sticking is only a rough measure of the saddle's energy from the gas. RPBE has no dispersion term, so can put a state that dispersion binds, as it does a large adsorbed molecule, far too high. The methods' agreement is therefore also counted without it."], "members": [{"member": "at an atom of a step's edge and a top atom bonded to it (bare Si and bare C)", "r²SCAN+rVV10": -1.45, "HSE06-D3(BJ)": -1.5, "rev-vdW-DF2": -1.29, "RPBE": -0.72, "ωB97M-V": -1.49}, {"member": "at an atom of a step's edge and the lower terrace's nearest (bare Si and bare C)", "r²SCAN+rVV10": -0.19, "HSE06-D3(BJ)": -0.21, "rev-vdW-DF2": -0.2, "RPBE": -0.03}, {"member": "at two neighbouring atoms of a step's edge (bare Si and bare Si)", "note": "Its own record lists a doubt. The program warned of one of its states in RPBE.", "r²SCAN+rVV10": -1.16, "HSE06-D3(BJ)": -1.31, "rev-vdW-DF2": -1.27, "RPBE": -0.62, "ωB97M-V": -1.55}], "agreement": {"margin": 0.03, "all methods but RPBE": {"on_each_member's_sign": {"agree": 3, "disagree": 0}, "on_each_pair's_order": {"agree": 2, "disagree": 1}}, "all methods": {"on_each_member's_sign": {"agree": 2, "disagree": 0, "too_close_to_tell": 1}, "on_each_pair's_order": {"agree": 2, "disagree": 1}}, "HSE06-D3(BJ) against r²SCAN+rVV10": {"on_each_member's_sign": {"agree": 3, "disagree": 0}, "on_each_pair's_order": {"agree": 3, "disagree": 0}, "mean_difference": -0.0733, "mean_absolute_difference_as_percent_of_the_mean_size": 7.9, "mean_absolute_difference_in_changes_between_members_as_percent_of_their_mean_size": 10.3}, "rev-vdW-DF2 against r²SCAN+rVV10": {"on_each_member's_sign": {"agree": 3, "disagree": 0}, "on_each_pair's_order": {"agree": 2, "disagree": 0, "too_close_to_tell": 1}, "mean_difference": 0.0133, "mean_absolute_difference_as_percent_of_the_mean_size": 10.0, "mean_absolute_difference_in_changes_between_members_as_percent_of_their_mean_size": 21.4}, "ωB97M-V against r²SCAN+rVV10": {"on_each_member's_sign": {"agree": 2, "disagree": 0}, "on_each_pair's_order": {"agree": 0, "disagree": 1}, "mean_difference": -0.215, "mean_absolute_difference_as_percent_of_the_mean_size": 16.5, "mean_absolute_difference_in_changes_between_members_as_percent_of_their_mean_size": 120.7}, "RPBE against r²SCAN+rVV10": {"on_each_member's_sign": {"agree": 2, "disagree": 0, "too_close_to_tell": 1}, "on_each_pair's_order": {"agree": 3, "disagree": 0}, "mean_difference": 0.477, "mean_absolute_difference_as_percent_of_the_mean_size": 51.1, "mean_absolute_difference_in_changes_between_members_as_percent_of_their_mean_size": 45.2}}}, {"quantity": "the reaction energy, in eV", "methods_and_checks": ["Plane-wave PAW DFT on slabs in the DFT code, with no zero-point terms. A learned potential proposed the structures, r²SCAN+rVV10 converged them, and any other method is a single point on those. This sort of step missed our check against measurements. Against 3 measured activation energies of hydrides' and HCl's sticking on Si(001) and Ge(001), with zero-point terms added and the lowest of our mechanisms for each, r²SCAN+rVV10 was off by 0.33 eV on average (98% of their mean size), and too low in each. On the same structures the error was 0.26 eV (77%) in HSE06-D3(BJ), 0.21 eV (62%) in rev-vdW-DF2, 0.19 eV (57%) in RPBE. An apparent activation energy of sticking is only a rough measure of the saddle's energy from the gas. RPBE has no dispersion term, so can put a state that dispersion binds, as it does a large adsorbed molecule, far too high. The methods' agreement is therefore also counted without it."], "members": [{"member": "at an atom of a step's edge and a top atom bonded to it (bare Si and bare C)", "r²SCAN+rVV10": -3.32, "HSE06-D3(BJ)": -3.35, "rev-vdW-DF2": -3.1, "RPBE": -2.53, "ωB97M-V": -3.43}, {"member": "at an atom of a step's edge and the lower terrace's nearest (bare Si and bare C)", "r²SCAN+rVV10": -3.95, "HSE06-D3(BJ)": -4.12, "rev-vdW-DF2": -3.82, "RPBE": -3.23}, {"member": "at two neighbouring atoms of a step's edge (bare Si and bare Si)", "note": "Its own record lists a doubt. The program warned of one of its states in RPBE.", "r²SCAN+rVV10": -3.5, "HSE06-D3(BJ)": -3.62, "rev-vdW-DF2": -3.41, "RPBE": -2.78, "ωB97M-V": -4.0}], "agreement": {"margin": 0.03, "all methods but RPBE": {"on_each_member's_sign": {"agree": 3, "disagree": 0}, "on_each_pair's_order": {"agree": 3, "disagree": 0}}, "all methods": {"on_each_member's_sign": {"agree": 3, "disagree": 0}, "on_each_pair's_order": {"agree": 3, "disagree": 0}}, "HSE06-D3(BJ) against r²SCAN+rVV10": {"on_each_member's_sign": {"agree": 3, "disagree": 0}, "on_each_pair's_order": {"agree": 3, "disagree": 0}, "mean_difference": -0.107, "mean_absolute_difference_as_percent_of_the_mean_size": 3.0, "mean_absolute_difference_in_changes_between_members_as_percent_of_their_mean_size": 22.2}, "rev-vdW-DF2 against r²SCAN+rVV10": {"on_each_member's_sign": {"agree": 3, "disagree": 0}, "on_each_pair's_order": {"agree": 3, "disagree": 0}, "mean_difference": 0.147, "mean_absolute_difference_as_percent_of_the_mean_size": 4.1, "mean_absolute_difference_in_changes_between_members_as_percent_of_their_mean_size": 20.6}, "ωB97M-V against r²SCAN+rVV10": {"on_each_member's_sign": {"agree": 2, "disagree": 0}, "on_each_pair's_order": {"agree": 1, "disagree": 0}, "mean_difference": -0.305, "mean_absolute_difference_as_percent_of_the_mean_size": 8.9, "mean_absolute_difference_in_changes_between_members_as_percent_of_their_mean_size": 216.7}, "RPBE against r²SCAN+rVV10": {"on_each_member's_sign": {"agree": 3, "disagree": 0}, "on_each_pair's_order": {"agree": 3, "disagree": 0}, "mean_difference": 0.743, "mean_absolute_difference_as_percent_of_the_mean_size": 20.7, "mean_absolute_difference_in_changes_between_members_as_percent_of_their_mean_size": 11.1}}}]}